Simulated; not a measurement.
{"formula": "SeO2", "space_group": "P4_2/mbc", "property": "spin–orbit splittings at the band edges", "method": {"name": "r²SCAN with spin–orbit coupling", "program": "dft", "known_error": "In our tests on 11 semiconductors with no atom heavier than tellurium, r²SCAN's split-off energies were typically 5% under the measured ones (in Carrier and Wei, arXiv:cond-mat/0403409), while its gaps are usually too narrow, and its spin splittings have had only one test against measurement (Sakano et al., arXiv:1205.3005)."}, "notes": ["The bands, and so the gap, were made self-consistent with spin–orbit coupling, with no atom moved.", "The crystal has an inversion, which with time reversal keeps every level twofold, so no band's spins are split.", "The remaining notes are on the crystal's structure and ground state.", "The gap in r²SCAN+rVV10 is typically 20 to 30% too narrow, by our tests."], "structure": {"cell": {"a": 8.283, "c": 5.065}, "sites": [["Se", "8h", 0.1352, 0.207, 0], ["O", "8g", 0.3622, 0.8622, 0.25], ["O", "8h", 0.0586, 0.8278, 0]], "relaxed_in": "r²SCAN+rVV10", "starting_structure": "a calculated one from the Materials Project"}, "values": {"r²SCAN_gap_without_the_coupling_eV": 4.05, "r²SCAN_gap_with_the_coupling_eV": 4.04, "valence_top_at": "Z", "conduction_bottom_at": "M", "valence_spin_splitting_meV": 0, "valence_spin_splitting_coefficient_α_eV_Å": 0, "conduction_spin_splitting_meV": 0, "conduction_spin_splitting_coefficient_α_eV_Å": 0}, "ground_state": {"method": "r²SCAN+rVV10", "program": "dft", "energy_above_hull_meV_per_atom": 0, "magnetic_order": "none"}, "notes_on_the_results": {"notes": ["Without the coupling, neither edge is a threefold level that lies clear of the other bands, so no split-off energy is given.", "The remaining notes are on the crystal's structure and ground state.", "The crystal's relaxation began in space group Pbam with 24 atoms in the primitive cell, and ended within 0.03 Å of the higher symmetry of space group P4_2/mbc."]}, "run_times": {"this_property": ["r²SCAN single point (24 atoms, 24 k-points): 9 s on 4 vCPUs (AMD EPYC).", "r²SCAN single point (24 atoms, 128 k-points): 14 s on 16 vCPUs (AMD EPYC).", "r²SCAN single point with band energies (24 atoms, 24 k-points, bands at 55 k-points): 10 s on 16 vCPUs (AMD EPYC).", "r²SCAN single point with band energies, 2 runs (24 atoms, 24 k-points): 13 s (bands at 7 k-points) and 17 s (bands at 15 k-points) on 4 vCPUs (AMD EPYC).", "r²SCAN+SOC single point with band energies (24 atoms, 24 k-points, with a search for the band edges): 11 min on 16 vCPUs (AMD EPYC).", "Together these used 3.0 vCPU-hours."]}}